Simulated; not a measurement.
{"formula": "Ba3Pt2Sn7", "space_group": "Cmmm", "property": "relaxed structure and formation energy", "method": {"name": "r²SCAN", "program": "dft", "known_error": "On alloys and other crystals with few anions or none in our tests, it missed measured formation enthalpies by 0.05 eV per atom and volumes by 1.5% on average. Its competing phases and elements may have used any of our builds. Put on one zero, their energies agreed within 0.13 meV per atom in nine of ten, but about one magnetic run in fifty ended in another state."}, "notes": ["A learned potential took the relaxation's first steps, and DFT finished it. No distortion of lower symmetry was looked for, except any that an order of spins or orbitals brings, so the crystal may be unstable against one.", "The values with spin–orbit coupling rest on a further run, with no atom moved. All the others leave it out.", "The hull is built from a list of measured and predicted phases of these elements, in the same method. Most of those were relaxed by a learned potential and then loosely by DFT, which in a few left the potential's cell as it was.", "In our tests the cohesive energies of 22 transition metals missed by 0.4 eV per atom on average, and a compound carries its elements' errors in proportion.", "The states at the Fermi level are averaged over about 0.1 eV.", "A label such as Ba1 counts that element's sites, in the structure's order.", "The formation energy is relative to bcc Ba, fcc Pt and grey Sn.", "Our list of phases has no other structure of this formula, so none was compared.", "r²SCAN puts grey tin, the reference for Sn, about 0.1 eV per atom too far below white tin, the metal (against the real difference in Mehl et al., arXiv:2010.07168). So a metal's formation energy can be about 0.1 eV too high for each Sn atom, as our fit to measured intermetallics also finds, with a wide scatter. That changes its energy above the hull only where elemental Sn is a competing phase."], "values": {"formation_energy_eV_per_atom": -0.666, "energy_above_hull_meV_per_atom": 87, "cohesive_energy_eV_per_atom": 4.02, "band_gap_eV": 0.0, "states_at_fermi_level_per_eV_per_atom": 0.53, "unenhanced_sommerfeld_coefficient_mJ_per_K2_per_mol_of_atoms": 1.26, "density_g_per_cm3": 7.86, "volume_Å3_per_atom": 28.75, "magnetic_order": "none", "formation_energy_with_spin_orbit_eV_per_atom": -0.657, "band_gap_with_spin_orbit_eV": 0.0, "states_at_fermi_level_with_spin_orbit_per_eV_per_atom": 0.52, "dimensions_of_bonding": 3, "is_polar": false, "nearest_neighbours_Å": {"Pt–Sn": 2.67, "Ba–Sn": 3.44}, "neighbours": {"Ba1": "12 Sn (4 at 3.44, 4 at 3.49 and 4 at 3.52 Å) and 2 Pt at 3.76 Å", "Ba2": "10 Sn at 3.63 to 3.77 Å and 4 Pt at 3.76 Å", "Pt": "5 Sn (1 at 2.67, 2 at 2.71 and 2 at 2.76 Å) and 5 Ba at 3.76 Å", "Sn1": "4 Ba at 3.44 Å and 8 Sn (4 at 3.48 and 4 at 3.52 Å) [cuboctahedron]", "Sn2": "1 Pt at 2.67 Å, 2 Sn at 2.96 Å and 6 Ba (4 at 3.63 and 2 at 3.77 Å)", "Sn3 and Sn4": "2 Pt at 2.71 to 2.76 Å (126° apart), 6 Sn at 3.44 to 3.52 Å and 4 Ba at 3.49 to 3.70 Å"}, "lowest_mixture_of_other_formulas": [{"formula": "BaPtSn3", "space_group": "I4mm", "share_of_atoms": 0.625, "formation_energy_eV_per_atom": -0.734, "structure_is_from": "the Materials Project"}, {"formula": "BaSn2", "space_group": "P-3m1", "share_of_atoms": 0.25, "formation_energy_eV_per_atom": -0.696, "structure_is_from": "the Materials Project"}, {"formula": "BaPtSn", "space_group": "P2_13", "share_of_atoms": 0.125, "formation_energy_eV_per_atom": -0.963, "structure_is_by_analogy": true}], "energy_above_that_mixture_meV_per_atom": 87}, "structure": {"cell": {"a": 4.818, "b": 29.121, "c": 4.918}, "sites": [["Ba", "2a", 0, 0, 0], ["Ba", "4j", 0, 0.3187, 0.5], ["Pt", "4i", 0, 0.129, 0], ["Sn", "2c", 0.5, 0, 0.5], ["Sn", "4i", 0, 0.2206, 0], ["Sn", "4i", 0, 0.4135, 0], ["Sn", "4j", 0, 0.0863, 0.5]], "relaxed_in": "r²SCAN", "before_relaxation": {"source": "a guess, made by putting other elements into a known structure and scaling its cell", "space_group": "Cmmm", "cell": {"a": 4.893, "b": 29.605, "c": 4.9}, "sites": [["Ba", "2a", 0, 0, 0], ["Ba", "4j", 0, 0.3191, 0.5], ["Pt", "4i", 0, 0.1305, 0], ["Sn", "2c", 0.5, 0, 0.5], ["Sn", "4i", 0, 0.2217, 0], ["Sn", "4i", 0, 0.4149, 0], ["Sn", "4j", 0, 0.0848, 0.5]]}}, "notes_on_the_results": {"notes": ["No moments survive from a start with parallel spins."]}, "run_times": {"relaxation_and_ground_state": ["The learned potential PET-MAD, first guess at the structure, which DFT may not use (12 atoms): 10 s on 4 vCPUs (AMD EPYC).", "r²SCAN single point, 3 runs (12 atoms): from 14 s (100 k-points, light settings) to 23 s (100 k-points, spin-polarised, light settings) on 4 vCPUs (AMD EPYC), summing to 57 s.", "r²SCAN single point (12 atoms, 280 k-points): 12 s on 16 vCPUs (AMD EPYC).", "r²SCAN relaxation (12 atoms, 120 k-points, 5 steps): 16 s on 16 vCPUs (AMD EPYC).", "r²SCAN single point with band energies (12 atoms, 160 k-points, bands at 150 k-points): 18 s on 16 vCPUs (AMD EPYC).", "r²SCAN single point with density of states (12 atoms, 72 k-points, 576-point k-mesh for the density of states): 15 s on 16 vCPUs (AMD EPYC).", "r²SCAN+SOC single point with density of states (12 atoms, 72 k-points, 576-point k-mesh for the density of states): 45 s on 16 vCPUs (AMD EPYC).", "Together these used 33 vCPU-minutes."]}}